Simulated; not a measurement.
{"formula": "C8H4Cu3IN8", "space_group": "C2/m", "property": "effective masses", "method": {"name": "r²SCAN+rVV10 without spin–orbit coupling or phonons, as the bare bands' conductivity masses, averaged over each edge's carriers at 300 K", "program": "The DFT code and BoltzTraP2 26.3.1"}, "notes": ["A carrier's mass is the harmonic mean over directions.", "The distance to the next band is the least at one k-point, among the states within 0.1 eV of the edge.", "Spin–orbit coupling on its heavy atoms can change the masses markedly.", "Coordinates of k are in the reciprocal axes of the conventional cell.", "The remaining notes are on the crystal's structure and ground state.", "r²SCAN binds monovalent Cu in halides too weakly against divalent Cu and the metal, by 0.3 to 0.5 eV for each Cu atom in our tests against measurement. So it makes the real CuCl, CuBr and CuI unstable, and halides with less Cu too stable.", "r²SCAN+rVV10 puts Cu's and Ag's filled d levels too high, so such a compound's gap is typically 0.6 to 1.1 eV too narrow, and can close."], "caution": "Some of these results are doubtful; see the notes after them.", "structure": {"cell": {"a": 13.425, "b": 12.619, "c": 7.845, "beta": 124.62}, "sites": [["Cu", "4g", 0, 0.1355, 0], ["Cu", "4h", 0, 0.1899, 0.5], ["Cu", "4i", 0.206, 0, 0.8038], ["C", "4i", 0.2736, 0, 0.2866], ["C", "4i", 0.4579, 0, 0.7073], ["C", "8j", 0.088, 0.4046, 0.397], ["C", "8j", 0.1808, 0.4043, 0.6084], ["C", "8j", 0.2306, 0.3051, 0.7196], ["N", "8j", 0.1467, 0.3137, 0.0657], ["N", "8j", 0.1535, 0.2126, 0.1229], ["N", "8j", 0.1665, 0.2163, 0.6802], ["N", "8j", 0.2461, 0.144, 0.8162], ["H", "4i", 0.2029, 0, 0.1221], ["H", "4i", 0.4713, 0, 0.1283], ["H", "8j", 0.0529, 0.3307, 0.3121], ["I", "4i", 0.0222, 0, 0.2843]], "relaxed_in": "r²SCAN+rVV10", "starting_structure": "a measured one from the Crystallography Open Database"}, "values": {"electron_mass_mₑ": 6.5, "electron_masses_by_direction_mₑ": {"along b": 3.4, "at 10° from the normal to the bc plane": 9.7, "at 10° from c": 18}, "electron_density_of_states_mass_mₑ": 7.2, "effective_density_of_conduction_states_at_300_K_per_cm3": 4.9e+20, "conduction_bottom_at": "zone-boundary point k = (0, 0, 0.5)", "distance_to_the_next_conduction_band_eV": 0.03, "hole_mass_mₑ": 3.1, "hole_masses_by_direction_mₑ": {"at 16° from the normal to the bc plane": 2.4, "along b": 3.0, "at 16° from c": 4.5}, "hole_density_of_states_mass_mₑ": 4.3, "effective_density_of_valence_states_at_300_K_per_cm3": 2.2e+20, "valence_top_at": "zone-boundary point k = (0.5, 0.5, 0)", "distance_to_the_next_valence_band_eV": 0.01}, "ground_state": {"method": "r²SCAN+rVV10", "program": "dft", "energy_above_hull_meV_per_atom": 272, "magnetic_order": "none"}, "notes_on_the_results": {"notes": ["HSE06 puts the conduction bottom at zone-boundary point k = (0.5, 0.5, 0), so the electrons' masses may differ from these."], "on_the_method": {"known_error": "We have no test on bands as narrow as its electrons' and holes', whose masses depend strongly on the functional, and whose real carriers often hop as small polarons."}}, "run_times": {"this_property": ["r²SCAN+rVV10 single point with band energies, 6 runs (48 atoms, 18 k-points): from 14 s (bands at 17 k-points) to 2.0 min (bands at 320 k-points) on 16 vCPUs, summing to 5.5 min.", "BoltzTraP2, band interpolation and Boltzmann transport (48 atoms, 10 bands, 502 irreducible k-points): 12 s on 4 vCPUs (AMD EPYC).", "Together these used 88 vCPU-minutes."]}}